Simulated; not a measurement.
{"formula": "C12H14N4O4Zn", "space_group": "C2/c", "property": "band gap", "method": {"name": "HSE06, without phonons or spin–orbit coupling, but for the values that name the coupling", "program": "dft", "known_error": "In our tests on crystals other than halides to which it gave 4 to 6 eV, HSE06 missed 14 measured band gaps by 0.4 eV on average, nearly always too narrow, and 28 edges of absorption by as much, either way."}, "notes": ["Coordinates of k are in the reciprocal axes of the conventional cell."], "values": {"band_gap_eV": 4.68, "gap_type": "indirect", "valence_top_at": "zone-boundary point k = (0.5, 0.5, −0.5)", "conduction_bottom_at": "zone-boundary point k = (0, 1, 0)", "least_direct_gap_eV": 4.71, "least_direct_gap_at": "zone-boundary point k = (0, 1, 0)", "band_gap_with_spin_orbit_eV": 4.68}, "structure": {"cell": {"a": 10.841, "b": 13.376, "c": 9.413, "beta": 92.85}, "sites": [["Zn", "4e", 0, 0.1047, 0.25], ["C", "8f", 0.0593, 0.0288, 0.5268], ["C", "8f", 0.0628, 0.4879, 0.4715], ["C", "8f", 0.0851, 0.2606, 0.0464], ["C", "8f", 0.131, 0.42, 0.9217], ["C", "8f", 0.1968, 0.2766, 0.241], ["C", "8f", 0.2199, 0.3585, 0.1591], ["O", "8f", 0.0995, 0.0107, 0.651], ["O", "8f", 0.106, 0.0887, 0.4416], ["N", "8f", 0.1126, 0.2158, 0.1691], ["N", "8f", 0.1484, 0.3467, 0.0355], ["H", "8f", 0.0196, 0.2339, 0.9651], ["H", "8f", 0.0531, 0.4365, 0.3811], ["H", "8f", 0.0783, 0.3824, 0.8353], ["H", "8f", 0.1215, 0.4494, 0.5526], ["H", "8f", 0.2208, 0.4403, 0.8833], ["H", "8f", 0.2207, 0.0779, 0.8209], ["H", "8f", 0.2341, 0.2581, 0.3461]], "relaxed_in": "r²SCAN+rVV10", "starting_structure": "a measured one from the Crystallography Open Database"}, "ground_state": {"method": "r²SCAN+rVV10", "program": "dft", "energy_above_hull_meV_per_atom": 168, "band_gap_eV": 3.6, "magnetic_order": "none"}, "notes_on_the_results": {"notes": ["Spin–orbit coupling doesn't change the gap in r²SCAN on this structure, and so is taken not to change HSE06's."]}, "run_times": {"this_property": ["HSE06 single point with band energies (70 atoms, 8 k-points, bands at 4 k-points): 49 s on 16 vCPUs (AMD EPYC).", "r²SCAN single point, 2 runs (70 atoms): 9 s (18 k-points) and 17 s (60 k-points) on 16 vCPUs (AMD EPYC).", "r²SCAN single point with band energies, 3 runs (70 atoms, 18 k-points): from 10 s (bands at 11 k-points) to 23 s (bands at 57 k-points) on 16 vCPUs (AMD EPYC), summing to 50 s.", "r²SCAN+SOC single point with band energies (70 atoms, 18 k-points, with a search for the band edges over many further k-points): 26 s on 16 vCPUs (AMD EPYC).", "Together these used 40 vCPU-minutes.", "Of these, the runs added for a study of the band edges with spin–orbit coupling (methods run: r²SCAN, r²SCAN+SOC) used 27 vCPU-minutes.", "A calculation may also rest on runs that weren't added for it."]}}